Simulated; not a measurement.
{"formula": "YPdBi", "space_group": "F-43m", "property": "Pockels effect", "method": {"name": "r²SCAN perturbation theory for χ⁽²⁾, the Raman tensors, the Born charges and the vibrations at Γ, in a clamped cell at 0 K and at low optical frequency", "program": "The DFT code, with our own scripts for combining those by Veithen, Gonze and Ghosez's formula", "known_error": "The error of these figures isn't known, since our tests against measurement counted no such run."}, "notes": ["A direction in square brackets is a lattice vector's.", "If spin–orbit coupling, which this response leaves out, makes the real gap narrower than r²SCAN's is without it, the electrons' response is probably larger, and if it closes or inverts the gap these values don't hold.", "The remaining notes are on the crystal's structure and ground state.", "The ground state's two gaps alone don't show whether spin–orbit coupling has inverted the bands.", "Without spin–orbit coupling, the gap in r²SCAN of a compound of Pb, Bi or Po can be far wider than the real one, as it is in PbTe and Bi₂Te₃.", "With spin–orbit coupling a gap in r²SCAN is usually too narrow, unless the bands are inverted, so it needn't be nearer the real one than the gap without."], "values": {"largest_r_pm_per_V": null, "largest_n3r_pm_per_V": null, "largest_n3r_over_the_permittivity_along_the_field_pm_per_V": null}, "structure": {"cell": {"a": 6.686}, "sites": [["Y", "4a", 0, 0, 0], ["Pd", "4c", 0.25, 0.25, 0.25], ["Bi", "4b", 0.5, 0.5, 0.5]], "relaxed_in": "r²SCAN", "starting_structure": "a calculated one from the Materials Project"}, "ground_state": {"method": "r²SCAN", "program": "dft", "energy_above_hull_meV_per_atom": 0, "magnetic_order": "none"}, "notes_on_the_results": {"notes": ["This run failed a check, so its figures are only in these notes, as calculated, and aren't given as values. In r²SCAN the gap is only 0.18 eV, which is too small for us to rely on a response of third order. In r²SCAN the least direct gap is only 0.18 eV, which is too small for us to rely on a response of third order. In r²SCAN the least direct gap is only 0.18 eV, which is too small for us to rely on the response to a field.", "The electrons' response keeps r²SCAN's own gap, which is about 0.2 eV on its k-mesh, though a mesh can miss the band edges. The cell is clamped, as above its acoustic resonances, so the part that a piezoelectric strain adds is left out.", "r in pm/V, with its electrons' and its ions' parts in brackets, and x, y and z along a, b and c: r₄₁ = +58.6 (+57.4, +1.19), and symmetry gives the rest.", "The largest coefficient for any polarisation of the light and direction of the field is 67.6 pm/V, for light polarised along [111] and a field along [111]. The clamped permittivity along that field is 25.3.", "Of that coefficient, taken as positive, the electrons give +66.3 pm/V and the ions +1.38. The ions' largest parts come from the vibrations at 158 cm⁻¹ (+1.20 pm/V, with its kinetic energy 70% on Y and 26% on Pd) and 127 cm⁻¹ (+0.17 pm/V, with 47% on Pd and 45% on Bi).", "The electrons' refractive index n at low frequency is 4.783. A field E changes the refractive index n by −n³rE/2.", "The product n³r reaches 7401 pm/V, for about the same light and field as r.", "The ratio of n³r to the clamped permittivity along the field reaches 293 pm/V, for about the same light and field as r."]}, "run_times": {"this_property": ["r²SCAN DFPT Raman tensors and χ⁽²⁾ with their ground state (3 atoms, 5×5×5 k-mesh, 10×10×10 k-mesh for the density and further k-points of its own for the field's response): 1.8 min on 16 vCPUs (Intel Xeon).", "r²SCAN DFPT Γ-point phonons, permittivity and Born charges with their ground state (3 atoms, 8×8×8 k-mesh, 13×13×13 k-mesh for the density and further k-points of its own for the field's response): 44 s on 4 vCPUs (AMD EPYC).", "Together these used 31 vCPU-minutes."]}}